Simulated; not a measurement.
{"formula": "PuAm4O10", "space_group": "I4/mmm", "property": "magnetic ordering temperature, exchange couplings and magnons", "method": {"name": "r²SCAN linear response, with a classical Monte Carlo", "program": "The DFT code and UppASD 6.0.2", "known_error": "Our tests had too few crystals with such spins to give its error, but a weak ferromagnet's temperature can be over ten times too high."}, "notes": ["These values belong to the calculated collinear order, which may well not be the real one, and another order would have others.", "Because of the f moments of Am and Pu, none of the figures below is given as a value.", "The spins are turned slightly, with all the electrons free to relax, and the energy is mapped on E = −Σ J e·e over pairs of unit vectors, so a positive J favours parallel spins.", "The response is on a k-mesh of 495 points, with 162 empty bands and a smearing of 0.1 eV.", "The Curie–Weiss temperature is much rougher than an ordering temperature, and can have the wrong sign where couplings compete.", "An element's sites are numbered as they come in the structure.", "The remaining notes are on the crystal's structure and ground state.", "Nearly all the compounds of Am from which the hull is built are copies of like elements' compounds, so a missing competing phase is likelier than usual.", "A partly filled 5f shell has several states in r²SCAN, and a calculation can end in one that is up to 0.1 eV per atom above the lowest, with another gap and another ranking of the magnetic orders. In our tests against measurement, r²SCAN bound trivalent americium too weakly, by about 0.8 eV for each Am atom, and tetravalent by 0.4. So it can make americium divalent where it really isn't.", "The ground state's moments on plutonium and americium are the spins alone, without the orbital moments that spin–orbit coupling brings. The real moments on plutonium and americium, and their order, may be quite different, or they may vanish.", "r²SCAN can give a metal moments that are too large, or that the real one lacks, and can choose the wrong order."], "caution": "Some of these results are doubtful; see the notes after them.", "structure": {"cell": {"a": 3.804, "c": 26.937}, "sites": [["Pu", "2a", 0, 0, 0], ["Am", "4e", 0, 0, 0.2001], ["Am", "4e", 0, 0, 0.3997], ["O", "4d", 0, 0.5, 0.25], ["O", "8g", 0, 0.5, 0.0487], ["O", "8g", 0, 0.5, 0.1501]], "relaxed_in": "r²SCAN", "starting_structure": "a guess, made by putting other elements into another crystal's structure, with its cell estimated from like compounds, by learned potentials and a fit to DFT's volumes"}, "values": {"curie_temperature_K": null}, "ground_state": {"method": "r²SCAN", "program": "dft", "energy_above_hull_meV_per_atom": 1, "magnetic_order": "ferromagnetic"}, "notes_on_the_results": {"notes": ["An oxide or a halide without a gap is often a false metal, whose couplings can be far from the real crystal's.", "In this calculation it is a metal. Its spins are Pu 3.71, Am1 5.01 and Am2 5.14 μB, with what they induce around them. The moments on O1 (0.19 μB), O2 (0.12 μB) and O3 (0.17 μB) count as induced, and not as spins. Spin–orbit coupling is left out, and the functional describes the f moments of Am and Pu badly, so what follows may be far from the truth.", "The chief couplings in meV, each with the first atom's number of such neighbours: Am1–Am2 +12.9 (4 at 3.80 Å); Pu–Pu +11.4 (4 at 3.80 Å); Am1–Am1 +15.6 (8 at 3.80 Å), +2.2 (4 at 5.38 Å); Am2–Am2 +14.1 (4 at 3.80 Å); Pu–Am2 +10.4 (8 at 3.81 Å). They are chosen by strength, number and nearness, and the strongest left out is Am1–Am2 +2.5 (1 at 5.38 Å).", "All of one atom's couplings add up to: Pu +145, Am1 +200, Am2 +171 meV. The model fades them out between 7 and 14 Å, and each sum is of the faded ones, though the chief couplings are given whole.", "In the model this order is stable against every small turn, so no spiral, canting or other order lies lower.", "In a classical Monte Carlo (UppASD) it orders at 564 K, against 704 K in mean field. The Curie–Weiss temperature is +691 K.", "Magnons, by UppASD's linear spin-wave theory without anisotropy: their band is 100 meV wide, and the stiffness D of ħω = Dq² is 211 meV Å². That is an exchange stiffness A of 10 pJ/m. The higher magnons would be broadened by the electrons' spin flips.", "The remaining notes are on the crystal's structure and ground state.", "r²SCAN puts the filled 5f levels of plutonium and americium too high and the empty ones too low, which can close a gap, and then makes its magnetic order unreliable. Such salts are usually insulators, so the real crystal may well have a gap.", "Spin–orbit coupling takes the ground state's density of states at the Fermi level from 0.62 to 0.76 per eV per atom."]}, "run_times": {"this_property": ["r²SCAN single point (15 atoms, 81 k-points, spin-polarised, light settings): 74 s on 4 vCPUs (Intel Xeon).", "r²SCAN single point with exchange couplings (15 atoms, 495 k-points, spin-polarised): 2.5 h on 16 vCPUs (Intel Xeon).", "UppASD, classical Heisenberg Monte Carlo temperature scan with the model's ground state and spin waves (5 spins and 800 couplings per cell, supercells of some thousands of spins): 30 s on 16 vCPUs (AMD EPYC).", "Together these used 40 vCPU-hours."]}}